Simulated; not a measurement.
{"formula": "SrCa3O4", "space_group": "Pm-3m", "property": "refractive index and optical absorption", "method": {"name": "r²SCAN by independent particles, moved to HSE06's gap, without excitons, local fields, phonons or spin–orbit coupling", "program": "dft", "known_error": "In our tests on 54 crystals with direct gaps over 1.2 eV, it missed the refractive index measured below the gap by 3% on average, while Abbe numbers were about a quarter too high, and absorption near the edge was often only half the measured."}, "notes": ["The onsets rest on HSE06's gap, which is too narrow in such oxides, and leave out excitons, which lower a real edge and so take back some of that error: little of it in MgO, and more than all of it in cubic Li₂O.", "The remaining notes are on the crystal's structure and ground state.", "The gap in r²SCAN is typically 20 to 30% too narrow, by our tests."], "structure": {"cell": {"a": 4.901}, "sites": [["Sr", "1a", 0, 0, 0], ["Ca", "3c", 0, 0.5, 0.5], ["O", "1b", 0.5, 0.5, 0.5], ["O", "3d", 0.5, 0, 0]], "relaxed_in": "r²SCAN", "starting_structure": "a calculated one from the Materials Project"}, "values": {"refractive_index_at_long_wavelengths": 1.82, "electronic_permittivity": 3.31, "refractive_index_at_589_nm": 1.85, "abbe_number": 41, "onset_of_direct_absorption_at_1_per_μm_eV": 5.1, "onset_above_band_gap_eV": 0.08, "onset_of_direct_absorption_at_10_per_μm_eV": 5.73, "direct_absorption_at_589_nm_per_μm": 0, "efficiency_of_an_ideal_solar_cell_0.5_μm_thick_by_direct_absorption_percent": 0.0}, "ground_state": {"method": "r²SCAN", "program": "dft", "energy_above_hull_meV_per_atom": 45, "magnetic_order": "none"}, "notes_on_the_results": {"notes": ["Every transition is moved up by 1.12 eV, which makes the least direct gap 5.02 eV, as in HSE06. That is also its band gap.", "The transition across r²SCAN's least direct gap, at Γ, is weak: its Kane energy 2|p|²/m is 0.38 eV, as a mean over polarisations. Several states lie at each end, and the Kane energy is summed over those at one end. The first transition at that point whose mean Kane energy is 1 eV or more lies 0.36 eV higher.", "Up to 12 eV, the mean ε₂, smoothed, has peaks of 5.1 at 9.9 eV and 5.5 at 10.7 eV."]}, "run_times": {"this_property": ["HSE06 single point with band energies (8 atoms, 54 k-points, bands at 2 k-points): 6 s on 16 vCPUs (AMD EPYC).", "r²SCAN single point with independent-particle optics, 2 runs (8 atoms, 128 k-points): 5 s (1 k-point for the optics, 35 empty bands) and 35 s (46 empty bands) on 4 vCPUs (Intel Xeon).", "Together these used 4.3 vCPU-minutes."]}}